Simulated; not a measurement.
{"formula": "RaSrMn2O6", "space_group": "P6_3/mmc", "property": "magnetic ordering temperature, exchange couplings and magnons", "method": {"name": "r²SCAN linear response, with a classical Monte Carlo", "program": "The DFT code and UppASD 6.0.2"}, "notes": ["These values belong to the calculated collinear order, which may well not be the real one, and another order would have others.", "The spins are turned slightly, with all the electrons free to relax, and the energy is mapped on E = −Σ J e·e over pairs of unit vectors, so a positive J favours parallel spins.", "The response leaves out the U with which the crystal was relaxed.", "The model leaves out anisotropy, which can hold a collinear order against a small gain.", "The Curie–Weiss temperature is much rougher than an ordering temperature, and can have the wrong sign where couplings compete.", "A coupling's neighbours are the number of such pairs that an atom of its first site has, on average.", "With the same couplings, quantum spins S would have mean-field and Curie–Weiss temperatures (S + 1)/S times as large as these classical ones.", "The values leave out spin–orbit coupling.", "The remaining notes are on the crystal's structure and ground state.", "Nearly all the compounds of Ra from which the hull is built are copies of like elements' compounds, so a missing competing phase is likelier than usual.", "In our tests on oxides, the gap in r²SCAN with a U missed measured ones by 0.5 eV on average, and was about as often too wide as too narrow.", "r²SCAN+U can choose the wrong magnetic order, or give one to a crystal that really has none."], "caution": "Some of these results are doubtful; see the notes after them.", "values": {"neel_temperature_K": null, "mean_field_temperature_K": null, "curie_weiss_temperature_K": -321, "model_keeps_the_order": false, "magnon_bandwidth_meV": null, "mean_spins_with_what_they_induce_μB": {"Mn": 2.9}, "chief_couplings": [{"pair": "Mn–Mn", "distance_Å": 2.53, "neighbours": 1, "spins": "parallel", "J_meV": -6.0}, {"pair": "Mn–Mn", "distance_Å": 3.84, "neighbours": 3, "spins": "opposed", "J_meV": -24.4}, {"pair": "Mn–Mn", "distance_Å": 5.64, "neighbours": 6, "spins": "parallel", "J_meV": -0.46}]}, "structure": {"cell": {"a": 5.64, "c": 9.128}, "sites": [["Ra", "2a", 0, 0, 0], ["Sr", "2c", "1/3", "2/3", 0.25], ["Mn", "4f", "1/3", "2/3", 0.6113], ["O", "6g", 0.5, 0, 0], ["O", "6h", 0.812, 0.624, 0.25]], "relaxed_in": "r²SCAN+U (U = 1.7 eV on Mn)", "starting_structure": "a guess, made by putting other elements into another crystal's structure, with its cell estimated from like compounds, by learned potentials and a fit to DFT's volumes"}, "ground_state": {"method": "r²SCAN+U", "program": "dft", "energy_above_hull_meV_per_atom": 31, "magnetic_order": "antiferromagnetic"}, "notes_on_the_results": {"notes": ["In this calculation it is an insulator.", "All of one atom's couplings add up to: Mn +65.4 meV. In such a sum each counts as positive where it favours this order. The model fades them out between 7 and 14 Å, and each sum is of the faded ones, though the chief couplings are given whole. In the model, parallel spins lie 74 meV per spin above this order, with the structure held.", "Cooled in UppASD, the model ends in another collinear order, 5.3 meV per spin below this order. That gain is 13.9% of the cooled state's energy. In that state the Mn–Mn pairs at 2.53 Å that are parallel in this order have a mean cosine of −1.00, and the Mn–Mn pairs at 5.61 Å that are opposed in this order have a mean cosine of +1.00.", "In a classical Monte Carlo (UppASD) the cooled state orders at 162 K, against 294 K in mean field. Since that state isn't the collinear order that was calculated, neither of its temperatures is given as a value.", "The response is on a k-mesh of 100 points, with a smearing of 0.05 eV.", "For Cr, Mn, Fe and Ni, r²SCAN's couplings are usually too strong (judging by Alaei et al., arXiv:2504.15764). Classical spins order too low, which partly hides that in the temperature."]}, "run_times": {"this_property": ["r²SCAN single point (20 atoms, 75 k-points, spin-polarised, light settings): 61 s on 4 vCPUs (Intel Xeon).", "r²SCAN single point with exchange couplings (20 atoms, 100 k-points, spin-polarised): 7.2 min on 16 vCPUs (Intel Xeon).", "UppASD, classical Heisenberg Monte Carlo temperature scan with the model's ground state (4 spins and 352 couplings per cell, supercells of some thousands of spins): 4.6 min on 2 vCPUs (AMD EPYC).", "Together these used 2.1 vCPU-hours."]}}